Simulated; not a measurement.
{"material": "amorphous Ta₅₄Hf₃₈Al₈ oxide", "family": "amorphous high-κ oxides", "design": {"base": "Ta", "second": "Al", "second_percent": 8, "third": "Hf", "third_percent": 38, "fourth": null, "fourth_percent": 0, "nitrogen": 0}, "nominal_atomic_percent": {"Al": 2.48, "Hf": 11.76, "O": 69.04, "Ta": 16.72}, "method": "One cell of this glass, which learned potentials quenched from the melt and DFT then relaxed. One cell's values scatter about the glass's. Springs kept the hot anions from pairing. So fast a quench leaves more disorder than a real glass has, and the composition may really crystallise or unmix. VASP then calculated the cells in r²SCAN+rVV10 at one k-point, without spin. A cell counts as relaxed if no force is over 0.15 eV/Å. A learned potential proposes how the ions follow a strain or a field, and directions in which it slides are pinned. That can leave one cell's modulus a fifth too high. The moduli are Voigt's averages, an upper bound. Neighbours are counted within 1.32 times the cation's usual distance to its three nearest anions, and their means are over the cations. The mean bond length averages each kind of bond's median. The formation energy is from the elements' crystals and molecules, whose runs had their own cutoff and k-meshes, with no correction. The electrons' responses are plain r²SCAN's. The spectrum is of independent electrons on a finer mesh, with the empty bands raised by HSE06's shift. Tauc's line is fitted where α is 30,000 to 200,000 per cm, and no gap is given where it ends well below the cells' lowest transitions. The index is at 633 nm, from ε∞ in a finite field, with that spectrum's dispersion.", "check_against_measurements": {"summary": "Against measurements on dense films and bulk glasses of oxides and oxynitrides, this method's mean error, and its root-mean-square error in a change, were: density 1% low and 5% (45 cases); Young's modulus 18% low and 21% (29 cases); index 1% high and 3% (34 cases); dielectric constant κ 3% low and 37% (76 cases); Tauc gap 13% low and 23% (31 cases, and 1 with no value). Over amorphous materials of all sorts, they were 1% high and 2% for 50 bond lengths, and 1% high and 13% for 53 coordination numbers. No formation energy or thermal conductivity was compared.", "properties": {"density": {"bar": "met", "least_change_taken_as_resolved": "12%"}, "Young's modulus": {"bar": "missed, with an error in a change of 21% (23% among films), against a bar of 11% and 64% for predicting no change", "least_change_taken_as_resolved": "26%"}, "refractive index": {"bar": "missed, with an error in a change of 4.1% among films, against a bar of 3.5% and 19% for predicting no change", "least_change_taken_as_resolved": "7%"}, "dielectric constant κ": {"bar": "missed, with an error in a change of 37% (45% among films), against a bar of 15% and 90% for predicting no change", "least_change_taken_as_resolved": "57%"}, "Tauc gap": {"bar": "missed, with an error in a change of 23%, against a bar of 9% and 39% for predicting no change", "least_change_taken_as_resolved": "26%"}, "mean bond length": {"bar": "missed, with an error in a change of 2.7% among films, against a bar of 2% and 22% for predicting no change", "least_change_taken_as_resolved": "4%"}, "mean coordination number": {"bar": "missed, with an error in a change of 13% (15% among films), against a bar of 10% and 69% for predicting no change", "least_change_taken_as_resolved": "17%"}}}, "atoms_in_the_cell": {"Al": 3, "Hf": 12, "O": 71, "Ta": 17}, "density_g_per_cm3": 7.817, "youngs_modulus_gpa": 121.741, "mean_coordination": 5.844, "mean_bond_length_angstrom": 2.01, "formation_energy_ev_per_atom": -3.278, "static_dielectric_constant": 18.255, "refractive_index": 2.046, "tauc_gap_ev": 4.829, "bulk_modulus_gpa": 95.325, "shear_modulus_gpa": 47.291, "electronic_dielectric_constant": 4.04, "hse06_gap_between_levels_at_gamma_ev": 4.641, "failures": [], "structure_from_the_learned_potential": {"cubic_cell_side_angstrom": 11.123, "positions_angstrom": {"Al": [[8.828, 7.824, 7.654], [2.473, 8.268, 8.029], [3.456, 0.294, 3.699]], "Hf": [[10.78, 1.399, 11.01], [8.034, 8.709, 10.593], [7.886, 7.842, 4.79], [1.252, 0.02, 5.861], [2.829, 5.328, 7.445], [7.093, 4.018, 8.775], [3.748, 6.111, 4.542], [6.773, 6.109, 2.132], [6.514, 10.009, 2.548], [0.97, 7.452, 11.118], [0.8, 4.811, 4.155], [10.037, 9.216, 2.08]], "O": [[2.392, 4.788, 5.556], [8.775, 4.201, 7.457], [5.134, 8.299, 9.647], [1.715, 0.89, 4.019], [5.105, 10.445, 3.936], [10.051, 8.24, 0.272], [2.698, 4.761, 3.126], [7.095, 3.899, 2.125], [8.407, 9.211, 6.394], [1.667, 6.811, 4.116], [10.272, 3.003, 1.064], [1.316, 1.397, 1.297], [3.699, 3.518, 0.626], [8.19, 9.61, 1.383], [0.139, 10.921, 9.873], [0.679, 3.095, 3.226], [4.528, 6.085, 6.432], [1.022, 8.211, 9.227], [7.006, 10.404, 10.191], [6.119, 3.048, 7.257], [6.693, 8.001, 3.151], [8.546, 5.832, 1.256], [10.957, 2.765, 9.444], [10.538, 8.284, 6.933], [3.83, 1.513, 2.5], [1.643, 9.804, 7.447], [7.658, 3.423, 4.936], [6.104, 8.217, 6.052], [9.218, 1.933, 3.211], [10.617, 0.218, 4.565], [5.143, 9.5, 1.199], [1.495, 1.621, 7.087], [9.336, 9.084, 8.963], [2.198, 1.687, 10.083], [5.059, 6.011, 0.697], [10.522, 11.094, 1.74], [8.788, 1.152, 10.898], [4.068, 8.873, 7.376], [2.133, 5.825, 0.473], [2.862, 10.159, 2.59], [5.737, 0.077, 6.521], [0.833, 8.331, 1.905], [6.809, 7.541, 0.474], [6.859, 0.95, 1.842], [3.76, 8.234, 4.644], [9.728, 8.502, 4.029], [3.431, 6.824, 8.653], [1.17, 9.266, 4.656], [7.252, 7.83, 8.564], [3.523, 7.27, 2.235], [10.358, 3.812, 5.192], [1.78, 7.152, 6.75], [8.293, 1.154, 6.302], [6.606, 2.472, 9.885], [10.996, 5.594, 10.58], [8.735, 4.326, 10.044], [7.859, 10.395, 4.13], [4.814, 0.932, 11.11], [3.269, 10.899, 5.491], [10.548, 6.139, 5.156], [5.918, 5.578, 8.671], [10.518, 10.883, 7.005], [8.032, 5.919, 3.989], [3.258, 3.601, 8.34], [0.894, 4.559, 8.073], [5.141, 5.488, 3.275], [5.947, 1.812, 4.282], [2.816, 8.323, 11.099], [8.279, 6.59, 6.371], [11.028, 5.472, 2.37], [9.74, 6.476, 8.486]], "Ta": [[8.854, 4.833, 5.491], [3.31, 1.701, 0.737], [4.648, 7.978, 0.272], [7.444, 2.441, 3.126], [11.048, 9.738, 8.501], [1.653, 2.661, 8.593], [0.14, 1.399, 2.983], [0.424, 7.692, 5.51], [2.367, 8.503, 3.104], [6.509, 1.72, 6.064], [10.055, 4.85, 0.956], [10.176, 4.777, 8.858], [9.064, 10.751, 5.541], [4.78, 9.614, 5.739], [6.907, 0.965, 10.952], [5.464, 7.308, 7.986], [3.493, 5.191, 1.506]]}}, "structure_relaxed_by_dft": {"cubic_cell_side_angstrom": 11.098, "positions_angstrom": {"Al": [[8.815, 7.82, 7.643], [2.466, 8.25, 7.992], [3.45, 0.317, 3.688]], "Hf": [[10.734, 1.388, 10.984], [8.017, 8.683, 10.555], [7.871, 7.84, 4.783], [1.242, 0.027, 5.828], [2.833, 5.325, 7.421], [7.083, 4.029, 8.788], [3.73, 6.094, 4.504], [6.756, 6.109, 2.111], [6.511, 9.98, 2.544], [0.978, 7.436, 0.007], [0.791, 4.795, 4.149], [10.021, 9.178, 2.068]], "O": [[2.386, 4.782, 5.539], [8.758, 4.194, 7.466], [5.125, 8.285, 9.625], [1.699, 0.882, 3.994], [5.094, 10.422, 3.922], [10.035, 8.209, 0.263], [2.674, 4.755, 3.119], [7.098, 3.891, 2.086], [8.392, 9.196, 6.4], [1.654, 6.799, 4.102], [10.247, 2.951, 1.135], [1.316, 1.396, 1.282], [3.687, 3.489, 0.608], [8.177, 9.581, 1.375], [0.163, 10.898, 9.859], [0.693, 3.081, 3.24], [4.529, 6.086, 6.408], [1.031, 8.186, 9.203], [6.99, 10.371, 10.119], [6.098, 3.091, 7.26], [6.672, 7.974, 3.148], [8.555, 5.861, 1.294], [10.94, 2.773, 9.441], [10.521, 8.263, 6.923], [3.828, 1.535, 2.495], [1.641, 9.78, 7.405], [7.602, 3.408, 4.933], [6.096, 8.215, 6.042], [9.168, 1.9, 3.233], [10.578, 0.22, 4.545], [5.151, 9.479, 1.188], [1.482, 1.621, 7.051], [9.324, 9.069, 8.952], [2.225, 1.665, 10.039], [5.055, 5.996, 0.67], [10.501, 11.057, 1.715], [8.765, 1.133, 10.879], [4.06, 8.865, 7.358], [2.15, 5.82, 0.472], [2.873, 10.152, 2.569], [5.728, 0.1, 6.507], [0.828, 8.302, 1.911], [6.802, 7.515, 0.484], [6.843, 0.93, 1.836], [3.744, 8.224, 4.635], [9.739, 8.435, 4.018], [3.424, 6.822, 8.638], [1.172, 9.258, 4.625], [7.243, 7.819, 8.559], [3.532, 7.235, 2.248], [10.309, 3.791, 5.174], [1.779, 7.137, 6.718], [8.262, 1.184, 6.327], [6.599, 2.47, 9.873], [10.991, 5.568, 10.569], [8.736, 4.326, 10.069], [7.844, 10.31, 4.145], [4.817, 0.897, 11.084], [3.257, 10.89, 5.474], [10.507, 6.112, 5.156], [5.906, 5.584, 8.668], [10.492, 10.858, 6.986], [7.997, 5.9, 3.989], [3.257, 3.603, 8.316], [0.895, 4.561, 8.051], [5.106, 5.432, 3.221], [5.909, 1.798, 4.265], [2.795, 8.354, 0.009], [8.258, 6.586, 6.368], [11.012, 5.427, 2.344], [9.719, 6.477, 8.477]], "Ta": [[8.817, 4.832, 5.487], [3.291, 1.67, 0.726], [4.63, 7.957, 0.268], [7.398, 2.43, 3.11], [11.045, 9.707, 8.488], [1.655, 2.653, 8.565], [0.11, 1.4, 2.963], [0.404, 7.681, 5.471], [2.378, 8.499, 3.099], [6.486, 1.771, 6.054], [10.007, 4.805, 0.943], [10.173, 4.779, 8.847], [9.04, 10.758, 5.572], [4.777, 9.632, 5.729], [6.867, 0.938, 10.917], [5.451, 7.304, 7.948], [3.507, 5.159, 1.507]]}}, "run_times": ["melt and quench on the learned potential PET-MAD-S 1.6 (with VASP's single points, to correct its pressure), 6 runs (97 to 103 atoms): 3,102 to 7,349 s each on 4 vCPUs (AMD EPYC, Intel Xeon).", "r²SCAN+rVV10 relaxation in VASP, 6 runs (97 to 103 atoms): 661 to 1,888 s each on 16 vCPUs (AMD EPYC, Intel Xeon).", "r²SCAN response to a field in VASP, 4 runs (97 to 103 atoms): 1,210 to 3,413 s each on 16 vCPUs (AMD EPYC, Intel Xeon).", "r²SCAN+rVV10 force constants in VASP, 4 runs (97 to 103 atoms): 514 to 1,191 s each on 16 vCPUs (AMD EPYC, Intel Xeon).", "r²SCAN+rVV10 elastic constants in VASP, 5 runs (97 to 103 atoms): 893 to 1,641 s each on 16 vCPUs (AMD EPYC, Intel Xeon).", "HSE06 levels in VASP, 4 runs (97 to 103 atoms): 217 to 284 s each on 16 vCPUs (AMD EPYC, Intel Xeon).", "r²SCAN optical spectrum in VASP, 4 runs (97 to 103 atoms): 466 to 1,206 s each on 16 vCPUs (AMD EPYC, Intel Xeon).", "r²SCAN+rVV10 elastic constants in VASP, with no result: 1,254 s on 16 vCPUs (AMD EPYC)."]}